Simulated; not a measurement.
{"material": "amorphous Al₀.₅Y₀.₅O₀.₉₁N₀.₃₉ on GaN", "family": "amorphous insulators on GaN and silicon carbide", "design": {"channel": "GaN", "host": "Al", "guest": "Y", "share": 0.5, "nitrogen": 0.3}, "what": "one periodic stack of amorphous Al₀.₅Y₀.₅O₀.₉₁N₀.₃₉ and GaN(0001), with two interfaces", "formula": "Al26Ga120Y26H18N142O54", "method": "Quenched from the melt with the learned potential PET-MAD, and partly relaxed in r²SCAN with the channel's inner planes held. The barriers use this stack's line-up, HSE06 edges for the channel, and dielectric-dependent PBE0 edges for the vibrating glass. The channel is two mirrored halves, whose backs are capped with hydrogen and face each other across a gap.", "check_against_measurements": {"summary": "Barriers for holes were compared with 18 photoemission values from three groups, mostly of simple oxides on GaN. A change of insulator within one group's values was 0.63 eV off, against 1.03 eV for predicting no change, but among the metal oxides alone it was hardly better than predicting no change. Barriers for electrons failed the same check (1.6 eV off, no better than no change), and oxynitrides, the interface's own dipole and the other properties are unchecked.", "properties": {"barrier for holes": {"bar": "missed, with an error in a change of 0.63 eV, where 0.5 was allowed and predicting no change gives 1.03", "least_change_taken_as_resolved": "0.65 eV"}}, "failed": {"barrier for electrons": "an error in a change of 1.63 eV, against a bar of 0.50 and 1.60 for predicting no change"}}, "known_limit": "Against 12 measured cases on GaN and SiC, ten of this method's conduction edges were within about 0.8 eV, as often high as low. MgO's was about 3 eV too low, and that of an oxide of Al and Ti 1.5 eV too high. So a change in the barrier for electrons between insulators was no better than predicting none.", "caveats": ["By our own rule, a cell is partly crystallised if its cations' strongest Bragg peak is over half a perfect crystal's. Glassy ones have 0.15 to 0.4 of it, and some lie between.", "The hybrid's gaps of these glasses can miss those of real films by about 2 eV either way. Silica's is 9.9 eV against a measured 8.9 (Afanas'ev and Stesmans, 2000), and MgO's barriers on GaN are 2.3 eV for holes and 0.1 for electrons, against a measured 1.2 and 2.8 (Supardan and colleagues, 2019)."], "against_photoemission": "This very pair wasn't compared. In the check's Al₂O₃ on GaN, the insulator's conduction edge over the channel's valence edge is 0.13 eV above the median of 3 series of measurements (whose values span 0.8 eV), and the barrier for holes is within 0.1 eV of the median of 2 series of measurements (whose values span 0.8 eV). In the check's Al₀.₆₄Ti₀.₃₆O₁.₆₈ on GaN, the insulator's conduction edge over the channel's valence edge is 1.55 eV above one group's measured value, and the barrier for holes is 0.66 eV above one group's measured value. Nitrogen moves the valence edge, and this design may miss by another amount.", "quench_ps": 13.8, "partly_crystallised": false, "strongest_bragg_peak_of_the_cations": 0.25, "barriers_ev": {"electrons": 1.461, "holes": -0.053}, "r2scan_gap_at_one_k_point_ev": 1.768, "largest_force_left_ev_angstrom": 0.092, "structure_from_learned_potential": {"lattice_angstrom": [[9.567, 5.524, 0.0], [-9.567, 5.524, 0.0], [0.0, 0.0, 47.101]], "sites_fractional": [["Ga", 0.995, 0.5004, 0.5979], ["Ga", 0.1715, 0.8579, 0.5952], ["Ga", 0.9983, 0.0044, 0.5985], ["Ga", 0.1725, 0.3338, 0.5997], ["Ga", 0.3308, 0.6705, 0.595], ["Ga", 0.3219, 0.1498, 0.594], ["Ga", 0.505, 0.4992, 0.5976], ["Ga", 0.6639, 0.8271, 0.5944], ["Ga", 0.4987, 0.9937, 0.592], ["Ga", 0.6598, 0.3266, 0.5958], ["Ga", 0.8371, 0.6674, 0.5937], ["Ga", 0.826, 0.1596, 0.5957], ["N", 0.16, 0.674, 0.5846], ["N", 0.3397, 0.9989, 0.5782], ["N", 0.1629, 0.1678, 0.5824], ["N", 0.3347, 0.5014, 0.5836], ["N", 0.5003, 0.8288, 0.5805], ["N", 0.4916, 0.3249, 0.5833], ["N", 0.6682, 0.6631, 0.5811], ["N", 0.8309, 0.9985, 0.5823], ["N", 0.6664, 0.1654, 0.5816], ["N", 0.828, 0.4942, 0.5825], ["N", 0.9991, 0.8402, 0.5822], ["N", 0.9991, 0.3321, 0.5855], ["Ga", 0.1655, 0.6679, 0.5415], ["Ga", 0.3338, 0.9998, 0.5383], ["Ga", 0.1654, 0.1671, 0.541], ["Ga", 0.3336, 0.4995, 0.5416], ["Ga", 0.5002, 0.8322, 0.5396], ["Ga", 0.4987, 0.3325, 0.5411], ["Ga", 0.6662, 0.6658, 0.5402], ["Ga", 0.8336, 0.9998, 0.5408], ["Ga", 0.6672, 0.167, 0.5401], ["Ga", 0.8328, 0.4989, 0.5407], ["Ga", 0.0001, 0.8351, 0.5405], ["Ga", 0.0008, 0.3332, 0.5419], ["N", 0.0, 0.5, 0.527], ["N", 0.1667, 0.8333, 0.527], ["N", 0.0, 0.0, 0.527], ["N", 0.1667, 0.3333, 0.527], ["N", 0.3333, 0.6667, 0.527], ["N", 0.3333, 0.1667, 0.527], ["N", 0.5, 0.5, 0.527], ["N", 0.6667, 0.8333, 0.527], ["N", 0.5, 0.0, 0.527], ["N", 0.6667, 0.3333, 0.527], ["N", 0.8333, 0.6667, 0.527], ["N", 0.8333, 0.1667, 0.527], ["Ga", 0.0, 0.5, 0.4854], ["Ga", 0.1667, 0.8333, 0.4854], ["Ga", 0.0, 0.0, 0.4854], ["Ga", 0.1667, 0.3333, 0.4854], ["Ga", 0.3333, 0.6667, 0.4854], ["Ga", 0.3333, 0.1667, 0.4854], ["Ga", 0.5, 0.5, 0.4854], ["Ga", 0.6667, 0.8333, 0.4854], ["Ga", 0.5, 0.0, 0.4854], ["Ga", 0.6667, 0.3333, 0.4854], ["Ga", 0.8333, 0.6667, 0.4854], ["Ga", 0.8333, 0.1667, 0.4854], ["N", 0.1667, 0.6667, 0.4718], ["N", 0.3333, 1.0, 0.4718], ["N", 0.1667, 0.1667, 0.4718], ["N", 0.3333, 0.5, 0.4718], ["N", 0.5, 0.8333, 0.4718], ["N", 0.5, 0.3333, 0.4718], ["N", 0.6667, 0.6667, 0.4718], ["N", 0.8333, 1.0, 0.4718], ["N", 0.6667, 0.1667, 0.4718], ["N", 0.8333, 0.5, 0.4718], ["N", 0.0, 0.8333, 0.4718], ["N", 1.0, 0.3333, 0.4718], ["Ga", 0.1667, 0.6667, 0.4303], ["Ga", 0.3333, 1.0, 0.4303], ["Ga", 0.1667, 0.1667, 0.4303], ["Ga", 0.3333, 0.5, 0.4303], ["Ga", 0.5, 0.8333, 0.4303], ["Ga", 0.5, 0.3333, 0.4303], ["Ga", 0.6667, 0.6667, 0.4303], ["Ga", 0.8333, 1.0, 0.4303], ["Ga", 0.6667, 0.1667, 0.4303], ["Ga", 0.8333, 0.5, 0.4303], ["Ga", 0.0, 0.8333, 0.4303], ["Ga", 1.0, 0.3333, 0.4303], ["N", 0.0, 0.5, 0.4167], ["N", 0.1667, 0.8333, 0.4167], ["N", 0.0, 0.0, 0.4167], ["N", 0.1667, 0.3333, 0.4167], ["N", 0.3333, 0.6667, 0.4167], ["N", 0.3333, 0.1667, 0.4167], ["N", 0.5, 0.5, 0.4167], ["N", 0.6667, 0.8333, 0.4167], ["N", 0.5, 0.0, 0.4167], ["N", 0.6667, 0.3333, 0.4167], ["N", 0.8333, 0.6667, 0.4167], ["N", 0.8333, 0.1667, 0.4167], ["Ga", 0.0, 0.5, 0.3751], ["Ga", 0.1667, 0.8333, 0.3751], ["Ga", 0.0, 0.0, 0.3751], ["Ga", 0.1667, 0.3333, 0.3751], ["Ga", 0.3333, 0.6667, 0.3751], ["Ga", 0.3333, 0.1667, 0.3751], ["Ga", 0.5, 0.5, 0.3751], ["Ga", 0.6667, 0.8333, 0.3751], ["Ga", 0.5, 0.0, 0.3751], ["Ga", 0.6667, 0.3333, 0.3751], ["Ga", 0.8333, 0.6667, 0.3751], ["Ga", 0.8333, 0.1667, 0.3751], ["N", 0.1667, 0.6667, 0.3615], ["N", 0.3333, 1.0, 0.3615], ["N", 0.1667, 0.1667, 0.3615], ["N", 0.3333, 0.5, 0.3615], ["N", 0.5, 0.8333, 0.3615], ["N", 0.5, 0.3333, 0.3615], ["N", 0.6667, 0.6667, 0.3615], ["N", 0.8333, 1.0, 0.3615], ["N", 0.6667, 0.1667, 0.3615], ["N", 0.8333, 0.5, 0.3615], ["N", 0.0, 0.8333, 0.3615], ["N", 1.0, 0.3333, 0.3615], ["H", 0.3333, 1.0, 0.3399], ["H", 0.1667, 0.1667, 0.3399], ["H", 0.3333, 0.5, 0.3399], ["H", 0.5, 0.8333, 0.3399], ["H", 0.6667, 0.6667, 0.3399], ["H", 0.6667, 0.1667, 0.3399], ["H", 0.8333, 0.5, 0.3399], ["H", 0.0, 0.8333, 0.3399], ["H", 1.0, 0.3333, 0.3399], ["Ga", 0.0059, 0.5068, 0.0016], ["Ga", 0.1697, 0.8408, 0.9997], ["Ga", 0.006, 0.0148, 0.9989], ["Ga", 0.1728, 0.3415, 0.9998], ["Ga", 0.3394, 0.6778, 0.9972], ["Ga", 0.3348, 0.1751, 0.999], ["Ga", 0.5027, 0.5075, 0.0087], ["Ga", 0.6727, 0.8424, 0.9972], ["Ga", 0.507, 0.0103, 0.0017], ["Ga", 0.677, 0.3488, 0.0033], ["Ga", 0.8399, 0.6757, 0.0014], ["Ga", 0.8361, 0.1734, 0.9973], ["N", 0.1726, 0.6749, 0.0137], ["N", 0.3386, 0.0104, 0.0129], ["N", 0.1731, 0.1762, 0.0139], ["N", 0.3363, 0.5087, 0.0142], ["N", 0.507, 0.8425, 0.0131], ["N", 0.5032, 0.3392, 0.0138], ["N", 0.6709, 0.6752, 0.0136], ["N", 0.8358, 0.0081, 0.013], ["N", 0.6732, 0.1781, 0.0142], ["N", 0.8418, 0.512, 0.0157], ["N", 0.0044, 0.8449, 0.0133], ["N", 0.0037, 0.3369, 0.0129], ["Ga", 0.168, 0.6681, 0.0548], ["Ga", 0.3338, 0.001, 0.0548], ["Ga", 0.167, 0.1673, 0.055], ["Ga", 0.3309, 0.501, 0.056], ["Ga", 0.5009, 0.8338, 0.0545], ["Ga", 0.4996, 0.3315, 0.0563], ["Ga", 0.6696, 0.6706, 0.056], ["Ga", 0.8337, 0.0013, 0.0543], ["Ga", 0.6684, 0.1673, 0.0554], ["Ga", 0.8353, 0.502, 0.0563], ["Ga", 0.0016, 0.8358, 0.0548], ["Ga", 0.9996, 0.3326, 0.0546], ["N", 0.0, 0.5, 0.0687], ["N", 0.1667, 0.8333, 0.0687], ["N", 0.0, 0.0, 0.0687], ["N", 0.1667, 0.3333, 0.0687], ["N", 0.3333, 0.6667, 0.0687], ["N", 0.3333, 0.1667, 0.0687], ["N", 0.5, 0.5, 0.0687], ["N", 0.6667, 0.8333, 0.0687], ["N", 0.5, 0.0, 0.0687], ["N", 0.6667, 0.3333, 0.0687], ["N", 0.8333, 0.6667, 0.0687], ["N", 0.8333, 0.1667, 0.0687], ["Ga", 0.0, 0.5, 0.1103], ["Ga", 0.1667, 0.8333, 0.1103], ["Ga", 0.0, 0.0, 0.1103], ["Ga", 0.1667, 0.3333, 0.1103], ["Ga", 0.3333, 0.6667, 0.1103], ["Ga", 0.3333, 0.1667, 0.1103], ["Ga", 0.5, 0.5, 0.1103], ["Ga", 0.6667, 0.8333, 0.1103], ["Ga", 0.5, 0.0, 0.1103], ["Ga", 0.6667, 0.3333, 0.1103], ["Ga", 0.8333, 0.6667, 0.1103], ["Ga", 0.8333, 0.1667, 0.1103], ["N", 0.1667, 0.6667, 0.1239], ["N", 0.3333, 1.0, 0.1239], ["N", 0.1667, 0.1667, 0.1239], ["N", 0.3333, 0.5, 0.1239], ["N", 0.5, 0.8333, 0.1239], ["N", 0.5, 0.3333, 0.1239], ["N", 0.6667, 0.6667, 0.1239], ["N", 0.8333, 1.0, 0.1239], ["N", 0.6667, 0.1667, 0.1239], ["N", 0.8333, 0.5, 0.1239], ["N", 0.0, 0.8333, 0.1239], ["N", 1.0, 0.3333, 0.1239], ["Ga", 0.1667, 0.6667, 0.1654], ["Ga", 0.3333, 1.0, 0.1654], ["Ga", 0.1667, 0.1667, 0.1654], ["Ga", 0.3333, 0.5, 0.1654], ["Ga", 0.5, 0.8333, 0.1654], ["Ga", 0.5, 0.3333, 0.1654], ["Ga", 0.6667, 0.6667, 0.1654], ["Ga", 0.8333, 1.0, 0.1654], ["Ga", 0.6667, 0.1667, 0.1654], ["Ga", 0.8333, 0.5, 0.1654], ["Ga", 0.0, 0.8333, 0.1654], ["Ga", 1.0, 0.3333, 0.1654], ["N", 0.0, 0.5, 0.179], ["N", 0.1667, 0.8333, 0.179], ["N", 0.0, 0.0, 0.179], ["N", 0.1667, 0.3333, 0.179], ["N", 0.3333, 0.6667, 0.179], ["N", 0.3333, 0.1667, 0.179], ["N", 0.5, 0.5, 0.179], ["N", 0.6667, 0.8333, 0.179], ["N", 0.5, 0.0, 0.179], ["N", 0.6667, 0.3333, 0.179], ["N", 0.8333, 0.6667, 0.179], ["N", 0.8333, 0.1667, 0.179], ["Ga", 0.0, 0.5, 0.2206], ["Ga", 0.1667, 0.8333, 0.2206], ["Ga", 0.0, 0.0, 0.2206], ["Ga", 0.1667, 0.3333, 0.2206], ["Ga", 0.3333, 0.6667, 0.2206], ["Ga", 0.3333, 0.1667, 0.2206], ["Ga", 0.5, 0.5, 0.2206], ["Ga", 0.6667, 0.8333, 0.2206], ["Ga", 0.5, 0.0, 0.2206], ["Ga", 0.6667, 0.3333, 0.2206], ["Ga", 0.8333, 0.6667, 0.2206], ["Ga", 0.8333, 0.1667, 0.2206], ["N", 0.1667, 0.6667, 0.2342], ["N", 0.3333, 1.0, 0.2342], ["N", 0.1667, 0.1667, 0.2342], ["N", 0.3333, 0.5, 0.2342], ["N", 0.5, 0.8333, 0.2342], ["N", 0.5, 0.3333, 0.2342], ["N", 0.6667, 0.6667, 0.2342], ["N", 0.8333, 1.0, 0.2342], ["N", 0.6667, 0.1667, 0.2342], ["N", 0.8333, 0.5, 0.2342], ["N", 0.0, 0.8333, 0.2342], ["N", 1.0, 0.3333, 0.2342], ["H", 0.3333, 1.0, 0.2558], ["H", 0.1667, 0.1667, 0.2558], ["H", 0.3333, 0.5, 0.2558], ["H", 0.5, 0.8333, 0.2558], ["H", 0.6667, 0.6667, 0.2558], ["H", 0.6667, 0.1667, 0.2558], ["H", 0.8333, 0.5, 0.2558], ["H", 0.0, 0.8333, 0.2558], ["H", 1.0, 0.3333, 0.2558], ["O", 0.4778, 0.3973, 0.7399], ["O", 0.7177, 0.4787, 0.854], ["O", 0.1932, 0.3502, 0.9608], ["Y", 0.2946, 0.3655, 0.8141], ["N", 0.9771, 0.3738, 0.7012], ["O", 0.478, 0.8317, 0.7439], ["O", 0.487, 0.0595, 0.7884], ["O", 0.2412, 0.9551, 0.6836], ["N", 0.3515, 0.5379, 0.7789], ["Y", 0.1536, 0.1068, 0.746], ["N", 0.1517, 0.9025, 0.8532], ["O", 0.3417, 0.1947, 0.9589], ["Al", 0.3004, 0.9388, 0.8751], ["Y", 0.4188, 0.6234, 0.7312], ["Y", 0.4998, 0.6569, 0.9351], ["Y", 0.4925, 0.2376, 0.7686], ["O", 0.1582, 0.7388, 0.7284], ["N", 0.3475, 0.6761, 0.9584], ["Al", 0.4073, 0.1018, 0.6989], ["Y", 0.1692, 0.6679, 0.9354], ["O", 0.4709, 0.5267, 0.6962], ["Al", 0.1002, 0.8256, 0.7051], ["N", 0.9854, 0.1021, 0.8394], ["O", 0.8218, 0.637, 0.7697], ["O", 0.3475, 0.3176, 0.8587], ["O", 0.8369, 0.0429, 0.6902], ["O", 0.2973, 0.6521, 0.6895], ["Al", 0.5734, 0.3828, 0.658], ["Y", 0.3626, 0.5331, 0.6564], ["Y", 0.9405, 0.7187, 0.8724], ["O", 0.8547, 0.7917, 0.8356], ["O", 0.1532, 0.8392, 0.791], ["N", 0.347, 0.0822, 0.7365], ["O", 0.486, 0.9864, 0.6308], ["Al", 0.6977, 0.1688, 0.8888], ["Al", 0.2909, 0.299, 0.939], ["N", 0.8903, 0.2806, 0.8834], ["Al", 0.6172, 0.1268, 0.6495], ["O", 0.7129, 0.3441, 0.7415], ["O", 0.6782, 0.8159, 0.6332], ["Al", 0.7281, 0.3354, 0.8345], ["O", 0.3437, 0.1045, 0.8929], ["O", 0.9584, 0.9625, 0.7769], ["Y", 0.8901, 0.8627, 0.9374], ["O", 0.7023, 0.3777, 0.9638], ["Al", 0.8786, 0.8091, 0.7554], ["Y", 0.9839, 0.3044, 0.6569], ["O", 0.0793, 0.5475, 0.7884], ["Al", 0.8995, 0.5736, 0.6583], ["N", 0.5547, 0.0754, 0.6864], ["Al", 0.834, 0.8916, 0.7074], ["O", 0.1306, 0.4882, 0.9063], ["O", 0.9727, 0.0296, 0.6378], ["Y", 0.3227, 0.8886, 0.7602], ["Al", 0.965, 0.2656, 0.8469], ["O", 0.7872, 0.8035, 0.6755], ["Y", 0.1886, 0.1331, 0.6601], ["O", 0.1701, 0.2463, 0.9098], ["Al", 0.0904, 0.3304, 0.7238], ["Y", 0.3517, 0.8452, 0.6643], ["N", 0.9191, 0.9077, 0.891], ["Al", 0.9772, 0.4763, 0.8874], ["O", 0.0139, 0.0435, 0.9605], ["O", 0.6733, 0.9095, 0.854], ["O", 0.9898, 0.5054, 0.9627], ["Al", 0.8427, 0.9291, 0.8559], ["O", 0.536, 0.0491, 0.9614], ["O", 0.96, 0.4761, 0.6377], ["Y", 0.1357, 0.0932, 0.8763], ["Al", 0.6473, 0.8855, 0.756], ["O", 0.6298, 0.247, 0.9142], ["Al", 0.466, 0.6848, 0.8014], ["O", 0.1509, 0.4006, 0.8435], ["O", 0.4252, 0.9034, 0.8605], ["N", 0.1872, 0.2515, 0.7081], ["O", 0.2579, 0.8433, 0.9069], ["Y", 0.523, 0.3242, 0.8828], ["Al", 0.1235, 0.5875, 0.7058], ["N", 0.544, 0.5124, 0.6371], ["O", 0.3814, 0.7778, 0.8104], ["Y", 0.7485, 0.1844, 0.7155], ["O", 0.6326, 0.8429, 0.7931], ["Al", 0.8054, 0.9589, 0.6544], ["N", 0.921, 0.5758, 0.9113], ["N", 0.0669, 0.2819, 0.7635], ["N", 0.8077, 0.1718, 0.9566], ["O", 0.4987, 0.5779, 0.826], ["O", 0.436, 0.4337, 0.9197], ["Y", 0.1705, 0.7072, 0.8231], ["Al", 0.5399, 0.8622, 0.8802], ["Y", 0.2923, 0.4661, 0.8808], ["O", 0.2197, 0.0156, 0.6242], ["O", 0.1808, 0.853, 0.9611], ["N", 0.712, 0.781, 0.7369], ["O", 0.6703, 0.3874, 0.8026], ["Al", 0.8534, 0.5287, 0.9468], ["O", 0.7533, 0.0677, 0.7529], ["Al", 0.1688, 0.4752, 0.7711], ["O", 0.3343, 0.6881, 0.6336], ["Y", 0.0091, 0.2805, 0.9299], ["Y", 0.8974, 0.1275, 0.7896], ["N", 0.4209, 0.2549, 0.679], ["Y", 0.5618, 0.9888, 0.822], ["Y", 0.3499, 0.0172, 0.936], ["O", 0.0245, 0.5823, 0.8566], ["O", 0.8636, 0.6768, 0.6329], ["N", 0.8393, 0.2685, 0.8182], ["Al", 0.671, 0.9919, 0.9434], ["O", 0.836, 0.666, 0.9621], ["N", 0.9926, 0.8889, 0.7225], ["Y", 0.8599, 0.4467, 0.7763], ["O", 0.6118, 0.1957, 0.8576], ["O", 0.045, 0.6724, 0.6814], ["Al", 0.6748, 0.2229, 0.9484], ["O", 0.7792, 0.1254, 0.6385], ["Y", 0.6842, 0.5356, 0.7223], ["Al", 0.3798, 0.3446, 0.7069], ["Y", 0.0983, 0.9728, 0.8122], ["N", 0.1849, 0.33, 0.6404], ["O", 0.4544, 0.6861, 0.8917], ["N", 0.6847, 0.8438, 0.9568], ["N", 0.6244, 0.9968, 0.9072], ["O", 0.6323, 0.286, 0.6356], ["N", 0.7326, 0.5172, 0.6772], ["Al", 0.7116, 0.6636, 0.6512], ["O", 0.2713, 0.1788, 0.7915], ["Y", 0.6978, 0.6005, 0.8161], ["O", 0.1873, 0.5164, 0.7341]]}, "structure_after_r2scan": {"lattice_angstrom": [[9.567, 5.524, 0.0], [-9.567, 5.524, 0.0], [0.0, 0.0, 47.101]], "sites_fractional": [["Ga", 0.9929, 0.4937, 0.5977], ["Ga", 0.1692, 0.853, 0.5952], ["Ga", 0.996, 0.0005, 0.5982], ["Ga", 0.1724, 0.3286, 0.5994], ["Ga", 0.3292, 0.6657, 0.5951], ["Ga", 0.319, 0.1462, 0.5938], ["Ga", 0.5063, 0.4958, 0.5978], ["Ga", 0.6601, 0.8269, 0.5952], ["Ga", 0.4947, 0.9893, 0.5921], ["Ga", 0.6571, 0.3211, 0.5957], ["Ga", 0.8357, 0.6625, 0.5947], ["Ga", 0.8233, 0.1562, 0.5959], ["N", 0.1579, 0.6693, 0.5845], ["N", 0.3366, 0.9955, 0.578], ["N", 0.1605, 0.1628, 0.5818], ["N", 0.3353, 0.4978, 0.5836], ["N", 0.4962, 0.8251, 0.5801], ["N", 0.4903, 0.3212, 0.583], ["N", 0.6685, 0.6632, 0.5821], ["N", 0.8291, 0.9958, 0.5822], ["N", 0.6635, 0.1607, 0.5813], ["N", 0.8259, 0.4897, 0.5825], ["N", 0.996, 0.8349, 0.5824], ["N", 0.9983, 0.3276, 0.5849], ["Ga", 0.1652, 0.6675, 0.5417], ["Ga", 0.3337, 0.9996, 0.5384], ["Ga", 0.165, 0.1666, 0.5409], ["Ga", 0.3337, 0.499, 0.5418], ["Ga", 0.4998, 0.8319, 0.5397], ["Ga", 0.4984, 0.332, 0.5412], ["Ga", 0.6665, 0.6661, 0.5409], ["Ga", 0.8332, 0.9995, 0.541], ["Ga", 0.6669, 0.1664, 0.5402], ["Ga", 0.8325, 0.4985, 0.5409], ["Ga", 0.9995, 0.8345, 0.5408], ["Ga", 0.0005, 0.3323, 0.5421], ["N", 0.0, 0.5, 0.527], ["N", 0.1667, 0.8333, 0.527], ["N", 0.0, 0.0, 0.527], ["N", 0.1667, 0.3333, 0.527], ["N", 0.3333, 0.6667, 0.527], ["N", 0.3333, 0.1667, 0.527], ["N", 0.5, 0.5, 0.527], ["N", 0.6667, 0.8333, 0.527], ["N", 0.5, 0.0, 0.527], ["N", 0.6667, 0.3333, 0.527], ["N", 0.8333, 0.6667, 0.527], ["N", 0.8333, 0.1667, 0.527], ["Ga", 0.0, 0.5, 0.4854], ["Ga", 0.1667, 0.8333, 0.4854], ["Ga", 0.0, 0.0, 0.4854], ["Ga", 0.1667, 0.3333, 0.4854], ["Ga", 0.3333, 0.6667, 0.4854], ["Ga", 0.3333, 0.1667, 0.4854], ["Ga", 0.5, 0.5, 0.4854], ["Ga", 0.6667, 0.8333, 0.4854], ["Ga", 0.5, 0.0, 0.4854], ["Ga", 0.6667, 0.3333, 0.4854], ["Ga", 0.8333, 0.6667, 0.4854], ["Ga", 0.8333, 0.1667, 0.4854], ["N", 0.1667, 0.6667, 0.4718], ["N", 0.3333, 1.0, 0.4718], ["N", 0.1667, 0.1667, 0.4718], ["N", 0.3333, 0.5, 0.4718], ["N", 0.5, 0.8333, 0.4718], ["N", 0.5, 0.3333, 0.4718], ["N", 0.6667, 0.6667, 0.4718], ["N", 0.8333, 1.0, 0.4718], ["N", 0.6667, 0.1667, 0.4718], ["N", 0.8333, 0.5, 0.4718], ["N", 0.0, 0.8333, 0.4718], ["N", 1.0, 0.3333, 0.4718], ["Ga", 0.1667, 0.6667, 0.4303], ["Ga", 0.3333, 1.0, 0.4303], ["Ga", 0.1667, 0.1667, 0.4303], ["Ga", 0.3333, 0.5, 0.4303], ["Ga", 0.5, 0.8333, 0.4303], ["Ga", 0.5, 0.3333, 0.4303], ["Ga", 0.6667, 0.6667, 0.4303], ["Ga", 0.8333, 1.0, 0.4303], ["Ga", 0.6667, 0.1667, 0.4303], ["Ga", 0.8333, 0.5, 0.4303], ["Ga", 0.0, 0.8333, 0.4303], ["Ga", 1.0, 0.3333, 0.4303], ["N", 0.0, 0.5, 0.4167], ["N", 0.1667, 0.8333, 0.4167], ["N", 0.0, 0.0, 0.4167], ["N", 0.1667, 0.3333, 0.4167], ["N", 0.3333, 0.6667, 0.4167], ["N", 0.3333, 0.1667, 0.4167], ["N", 0.5, 0.5, 0.4167], ["N", 0.6667, 0.8333, 0.4167], ["N", 0.5, 0.0, 0.4167], ["N", 0.6667, 0.3333, 0.4167], ["N", 0.8333, 0.6667, 0.4167], ["N", 0.8333, 0.1667, 0.4167], ["Ga", 0.0, 0.5, 0.3751], ["Ga", 0.1667, 0.8333, 0.3751], ["Ga", 0.0, 0.0, 0.3751], ["Ga", 0.1667, 0.3333, 0.3751], ["Ga", 0.3333, 0.6667, 0.3751], ["Ga", 0.3333, 0.1667, 0.3751], ["Ga", 0.5, 0.5, 0.3751], ["Ga", 0.6667, 0.8333, 0.3751], ["Ga", 0.5, 0.0, 0.3751], ["Ga", 0.6667, 0.3333, 0.3751], ["Ga", 0.8333, 0.6667, 0.3751], ["Ga", 0.8333, 0.1667, 0.3751], ["N", 0.1667, 0.6667, 0.3615], ["N", 0.3333, 1.0, 0.3615], ["N", 0.1667, 0.1667, 0.3615], ["N", 0.3333, 0.5, 0.3615], ["N", 0.5, 0.8333, 0.3615], ["N", 0.5, 0.3333, 0.3615], ["N", 0.6667, 0.6667, 0.3615], ["N", 0.8333, 1.0, 0.3615], ["N", 0.6667, 0.1667, 0.3615], ["N", 0.8333, 0.5, 0.3615], ["N", 0.0, 0.8333, 0.3615], ["N", 1.0, 0.3333, 0.3615], ["H", 0.3333, 1.0, 0.3399], ["H", 0.1667, 0.1667, 0.3399], ["H", 0.3333, 0.5, 0.3399], ["H", 0.5, 0.8333, 0.3399], ["H", 0.6667, 0.6667, 0.3399], ["H", 0.6667, 0.1667, 0.3399], ["H", 0.8333, 0.5, 0.3399], ["H", 0.0, 0.8333, 0.3399], ["H", 1.0, 0.3333, 0.3399], ["Ga", 0.0045, 0.5028, 0.0018], ["Ga", 0.1673, 0.8355, 0.9988], ["Ga", 0.0041, 0.012, 0.9981], ["Ga", 0.1728, 0.3378, 0.9991], ["Ga", 0.339, 0.6743, 0.9968], ["Ga", 0.3332, 0.1687, 0.9984], ["Ga", 0.5015, 0.5036, 0.0086], ["Ga", 0.6719, 0.8373, 0.9971], ["Ga", 0.5059, 0.0059, 0.0017], ["Ga", 0.675, 0.344, 0.0029], ["Ga", 0.8378, 0.6701, 0.0011], ["Ga", 0.8343, 0.1685, 0.9968], ["N", 0.1715, 0.6717, 0.0136], ["N", 0.3364, 0.0049, 0.0127], ["N", 0.1722, 0.1719, 0.0134], ["N", 0.3349, 0.5048, 0.0141], ["N", 0.5064, 0.8389, 0.0131], ["N", 0.5012, 0.3346, 0.0135], ["N", 0.6702, 0.6709, 0.0138], ["N", 0.8349, 0.0045, 0.0129], ["N", 0.6722, 0.1746, 0.0141], ["N", 0.8395, 0.5073, 0.0156], ["N", 0.0026, 0.8414, 0.0126], ["N", 0.0031, 0.3328, 0.0126], ["Ga", 0.1679, 0.668, 0.0546], ["Ga", 0.3333, 0.0002, 0.0546], ["Ga", 0.1668, 0.1668, 0.0546], ["Ga", 0.3305, 0.5007, 0.0557], ["Ga", 0.5008, 0.8334, 0.0543], ["Ga", 0.4993, 0.3309, 0.056], ["Ga", 0.6695, 0.6703, 0.0559], ["Ga", 0.8336, 0.001, 0.0541], ["Ga", 0.6683, 0.1669, 0.0552], ["Ga", 0.8349, 0.5015, 0.0562], ["Ga", 0.0013, 0.8356, 0.0543], ["Ga", 0.9995, 0.3319, 0.0544], ["N", 0.0, 0.5, 0.0687], ["N", 0.1667, 0.8333, 0.0687], ["N", 0.0, 0.0, 0.0687], ["N", 0.1667, 0.3333, 0.0687], ["N", 0.3333, 0.6667, 0.0687], ["N", 0.3333, 0.1667, 0.0687], ["N", 0.5, 0.5, 0.0687], ["N", 0.6667, 0.8333, 0.0687], ["N", 0.5, 0.0, 0.0687], ["N", 0.6667, 0.3333, 0.0687], ["N", 0.8333, 0.6667, 0.0687], ["N", 0.8333, 0.1667, 0.0687], ["Ga", 0.0, 0.5, 0.1103], ["Ga", 0.1667, 0.8333, 0.1103], ["Ga", 0.0, 0.0, 0.1103], ["Ga", 0.1667, 0.3333, 0.1103], ["Ga", 0.3333, 0.6667, 0.1103], ["Ga", 0.3333, 0.1667, 0.1103], ["Ga", 0.5, 0.5, 0.1103], ["Ga", 0.6667, 0.8333, 0.1103], ["Ga", 0.5, 0.0, 0.1103], ["Ga", 0.6667, 0.3333, 0.1103], ["Ga", 0.8333, 0.6667, 0.1103], ["Ga", 0.8333, 0.1667, 0.1103], ["N", 0.1667, 0.6667, 0.1239], ["N", 0.3333, 1.0, 0.1239], ["N", 0.1667, 0.1667, 0.1239], ["N", 0.3333, 0.5, 0.1239], ["N", 0.5, 0.8333, 0.1239], ["N", 0.5, 0.3333, 0.1239], ["N", 0.6667, 0.6667, 0.1239], ["N", 0.8333, 1.0, 0.1239], ["N", 0.6667, 0.1667, 0.1239], ["N", 0.8333, 0.5, 0.1239], ["N", 0.0, 0.8333, 0.1239], ["N", 1.0, 0.3333, 0.1239], ["Ga", 0.1667, 0.6667, 0.1654], ["Ga", 0.3333, 1.0, 0.1654], ["Ga", 0.1667, 0.1667, 0.1654], ["Ga", 0.3333, 0.5, 0.1654], ["Ga", 0.5, 0.8333, 0.1654], ["Ga", 0.5, 0.3333, 0.1654], ["Ga", 0.6667, 0.6667, 0.1654], ["Ga", 0.8333, 1.0, 0.1654], ["Ga", 0.6667, 0.1667, 0.1654], ["Ga", 0.8333, 0.5, 0.1654], ["Ga", 0.0, 0.8333, 0.1654], ["Ga", 1.0, 0.3333, 0.1654], ["N", 0.0, 0.5, 0.179], ["N", 0.1667, 0.8333, 0.179], ["N", 0.0, 0.0, 0.179], ["N", 0.1667, 0.3333, 0.179], ["N", 0.3333, 0.6667, 0.179], ["N", 0.3333, 0.1667, 0.179], ["N", 0.5, 0.5, 0.179], ["N", 0.6667, 0.8333, 0.179], ["N", 0.5, 0.0, 0.179], ["N", 0.6667, 0.3333, 0.179], ["N", 0.8333, 0.6667, 0.179], ["N", 0.8333, 0.1667, 0.179], ["Ga", 0.0, 0.5, 0.2206], ["Ga", 0.1667, 0.8333, 0.2206], ["Ga", 0.0, 0.0, 0.2206], ["Ga", 0.1667, 0.3333, 0.2206], ["Ga", 0.3333, 0.6667, 0.2206], ["Ga", 0.3333, 0.1667, 0.2206], ["Ga", 0.5, 0.5, 0.2206], ["Ga", 0.6667, 0.8333, 0.2206], ["Ga", 0.5, 0.0, 0.2206], ["Ga", 0.6667, 0.3333, 0.2206], ["Ga", 0.8333, 0.6667, 0.2206], ["Ga", 0.8333, 0.1667, 0.2206], ["N", 0.1667, 0.6667, 0.2342], ["N", 0.3333, 1.0, 0.2342], ["N", 0.1667, 0.1667, 0.2342], ["N", 0.3333, 0.5, 0.2342], ["N", 0.5, 0.8333, 0.2342], ["N", 0.5, 0.3333, 0.2342], ["N", 0.6667, 0.6667, 0.2342], ["N", 0.8333, 1.0, 0.2342], ["N", 0.6667, 0.1667, 0.2342], ["N", 0.8333, 0.5, 0.2342], ["N", 0.0, 0.8333, 0.2342], ["N", 1.0, 0.3333, 0.2342], ["H", 0.3333, 1.0, 0.2558], ["H", 0.1667, 0.1667, 0.2558], ["H", 0.3333, 0.5, 0.2558], ["H", 0.5, 0.8333, 0.2558], ["H", 0.6667, 0.6667, 0.2558], ["H", 0.6667, 0.1667, 0.2558], ["H", 0.8333, 0.5, 0.2558], ["H", 0.0, 0.8333, 0.2558], ["H", 1.0, 0.3333, 0.2558], ["O", 0.4709, 0.3701, 0.7396], ["O", 0.7071, 0.4525, 0.8537], ["O", 0.1954, 0.3396, 0.9603], ["Y", 0.2853, 0.3384, 0.8145], ["N", 0.9739, 0.3549, 0.7007], ["O", 0.4714, 0.8034, 0.7436], ["O", 0.4828, 0.0335, 0.7879], ["O", 0.2403, 0.931, 0.6828], ["N", 0.343, 0.5086, 0.7791], ["Y", 0.1462, 0.0798, 0.7455], ["N", 0.1442, 0.8787, 0.853], ["O", 0.3386, 0.1774, 0.9583], ["Al", 0.2939, 0.915, 0.8746], ["Y", 0.4142, 0.5949, 0.7315], ["Y", 0.4957, 0.6431, 0.935], ["Y", 0.4812, 0.2091, 0.7692], ["O", 0.1562, 0.7166, 0.7281], ["N", 0.3458, 0.6678, 0.9581], ["Al", 0.4025, 0.0791, 0.6988], ["Y", 0.1619, 0.6482, 0.9349], ["O", 0.4656, 0.5011, 0.696], ["Al", 0.0994, 0.803, 0.7047], ["N", 0.9793, 0.0779, 0.8388], ["O", 0.8139, 0.6083, 0.7685], ["O", 0.3394, 0.2931, 0.8586], ["O", 0.8297, 0.0201, 0.6901], ["O", 0.2964, 0.6301, 0.6896], ["Al", 0.5655, 0.3611, 0.6583], ["Y", 0.3633, 0.5194, 0.6563], ["Y", 0.9347, 0.6971, 0.8724], ["O", 0.8464, 0.767, 0.8355], ["O", 0.1477, 0.8138, 0.7911], ["N", 0.3388, 0.0547, 0.7361], ["O", 0.4757, 0.9772, 0.6306], ["Al", 0.69, 0.147, 0.8889], ["Al", 0.29, 0.2836, 0.9386], ["N", 0.8827, 0.2568, 0.8831], ["Al", 0.6124, 0.1142, 0.6491], ["O", 0.7063, 0.3165, 0.7416], ["O", 0.6535, 0.829, 0.6336], ["Al", 0.7192, 0.3092, 0.8345], ["O", 0.3393, 0.0815, 0.8922], ["O", 0.9513, 0.9345, 0.7759], ["Y", 0.8893, 0.8503, 0.9376], ["O", 0.6972, 0.3658, 0.9634], ["Al", 0.8719, 0.7814, 0.7543], ["Y", 0.9832, 0.2848, 0.6567], ["O", 0.0725, 0.5228, 0.788], ["Al", 0.9, 0.5512, 0.6587], ["N", 0.5541, 0.0593, 0.6861], ["Al", 0.8261, 0.8646, 0.7063], ["O", 0.1231, 0.4658, 0.9063], ["O", 0.9639, 0.0202, 0.6375], ["Y", 0.3177, 0.8604, 0.7605], ["Al", 0.9568, 0.241, 0.8466], ["O", 0.7778, 0.7843, 0.6732], ["Y", 0.1819, 0.1141, 0.6608], ["O", 0.1696, 0.2266, 0.9095], ["Al", 0.083, 0.3066, 0.7237], ["Y", 0.3607, 0.8285, 0.6652], ["N", 0.9147, 0.8879, 0.891], ["Al", 0.9691, 0.4526, 0.8875], ["O", 0.0078, 0.0388, 0.9594], ["O", 0.6686, 0.8885, 0.8542], ["O", 0.9852, 0.4987, 0.9633], ["Al", 0.8376, 0.9066, 0.8558], ["O", 0.5339, 0.0388, 0.9618], ["O", 0.9572, 0.4567, 0.637], ["Y", 0.1321, 0.0716, 0.8758], ["Al", 0.6409, 0.8566, 0.7557], ["O", 0.6238, 0.228, 0.9139], ["Al", 0.4572, 0.6564, 0.8014], ["O", 0.1432, 0.3765, 0.8437], ["O", 0.4183, 0.879, 0.8598], ["N", 0.18, 0.2272, 0.7079], ["O", 0.2525, 0.821, 0.9063], ["Y", 0.5173, 0.3027, 0.8823], ["Al", 0.1221, 0.5654, 0.7059], ["N", 0.5464, 0.4993, 0.6372], ["O", 0.3741, 0.7518, 0.8095], ["Y", 0.7444, 0.1597, 0.7156], ["O", 0.6243, 0.811, 0.7925], ["Al", 0.7961, 0.9412, 0.6543], ["N", 0.9127, 0.5532, 0.9109], ["N", 0.0533, 0.257, 0.763], ["N", 0.8039, 0.1596, 0.9561], ["O", 0.4905, 0.5515, 0.8263], ["O", 0.4335, 0.4189, 0.9194], ["Y", 0.1633, 0.6801, 0.8229], ["Al", 0.5339, 0.8417, 0.8802], ["Y", 0.2867, 0.4441, 0.8807], ["O", 0.2128, 0.0102, 0.6234], ["O", 0.173, 0.8401, 0.96], ["N", 0.7056, 0.7537, 0.7358], ["O", 0.6616, 0.3607, 0.8025], ["Al", 0.8485, 0.5164, 0.9467], ["O", 0.7453, 0.0386, 0.7528], ["Al", 0.1611, 0.449, 0.771], ["O", 0.3271, 0.6713, 0.6336], ["Y", 0.0051, 0.2551, 0.9295], ["Y", 0.8894, 0.0997, 0.7894], ["N", 0.4138, 0.2315, 0.6788], ["Y", 0.5553, 0.962, 0.8216], ["Y", 0.3494, 0.9976, 0.935], ["O", 0.0136, 0.556, 0.8563], ["O", 0.8637, 0.6581, 0.6338], ["N", 0.831, 0.2433, 0.8177], ["Al", 0.666, 0.9776, 0.9435], ["O", 0.8307, 0.6536, 0.9619], ["N", 0.9848, 0.8614, 0.7209], ["Y", 0.8519, 0.4124, 0.7771], ["O", 0.6038, 0.171, 0.8576], ["O", 0.0437, 0.65, 0.6814], ["Al", 0.6716, 0.2113, 0.9482], ["O", 0.7773, 0.1263, 0.6374], ["Y", 0.6806, 0.5042, 0.7239], ["Al", 0.3732, 0.3208, 0.7069], ["Y", 0.0885, 0.9447, 0.8119], ["N", 0.1871, 0.3165, 0.6398], ["O", 0.448, 0.6654, 0.8915], ["N", 0.6826, 0.8309, 0.9567], ["N", 0.6138, 0.9756, 0.9074], ["O", 0.624, 0.2715, 0.6348], ["N", 0.7302, 0.4931, 0.6776], ["Al", 0.7129, 0.6283, 0.6545], ["O", 0.2618, 0.1523, 0.791], ["Y", 0.6895, 0.5748, 0.816], ["O", 0.1834, 0.4917, 0.734]]}, "definitions": "The barrier for holes is the channel's valence edge less the insulator's, and that for electrons is the insulator's conduction edge less the channel's. By our own rule, the glass's valence edge passes over one filled level for every 20 anions, which in oxides usually puts it 0.2 to 0.7 eV under the highest, and with nitrogen can put it further. Its conduction edge passes over up to as many empty levels that are spread over fewer than ten atoms.", "run_times": ["r²SCAN and HSE06 on the channel's crystal (4 atoms): 11 s on 16 vCPUs (Intel Xeon).", "melt, quench and vibrations of the glass with PET-MAD, 6 runs (115 atoms): 1,921 to 2,009 s each on 4 vCPUs (AMD EPYC).", "r²SCAN relaxation of the glass in the DFT code, 6 runs (115 atoms): 174 to 1,419 s each on 16 vCPUs (Intel Xeon).", "levels of the glass in the DFT code, once with HSE06 and twice with dielectric-dependent PBE0, 6 runs (115 atoms): 298 to 704 s each on 16 vCPUs (Intel Xeon).", "melt and quench of the insulator on the channel with PET-MAD, 10 runs (296 atoms): 566 to 2,325 s each on 16 vCPUs (AMD EPYC, Intel Xeon).", "r²SCAN relaxation of the stack in the DFT code, 10 runs (386 atoms): 431 to 2,067 s each on 16 vCPUs (Intel Xeon)."]}